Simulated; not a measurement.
{"formula": "TiTaFe2Ir2Al2", "space_group": "P-4m2", "property": "relaxed structure and formation energy", "method": {"name": "r²SCAN", "program": "dft", "known_error": "On magnetic metals in our tests, it missed measured formation enthalpies by 0.08 eV per atom and volumes by 2% on average. Its competing phases and elements may have used any of our builds. Put on one zero, their energies agreed within 0.13 meV per atom in nine of ten, but about one magnetic run in fifty ended in another state."}, "notes": ["A learned potential took the relaxation's first steps, and DFT finished it. No distortion of lower symmetry was looked for, except any that an order of spins or orbitals brings, so the crystal may be unstable against one.", "The values with spin–orbit coupling rest on a further run, with no atom moved and the spins started along c. All the others leave it out.", "The hull is built from a list of measured and predicted phases of these elements, in the same method. Most of those were relaxed by a learned potential and then loosely by DFT, which in a few left the potential's cell as it was.", "In our tests the cohesive energies of 22 transition metals missed by 0.4 eV per atom on average, and a compound carries its elements' errors in proportion.", "The states at the Fermi level are averaged over about 0.1 eV.", "A label such as Al1 counts that element's sites, in the structure's order.", "Our list of phases has no other structure of this formula, so none was compared.", "r²SCAN puts the magnetic metals Cr, Fe and Co too low in energy beside many of their compounds, so one that has been made can seem unstable, most of all where that element is among its competing phases. In our tests, the formation energies of CoSb, Co₂P, Zr₂Co, HfCo₂, FeGe, FeSi and Cr₃Si lay about 0.1 to 0.2 eV per atom above measured ones, but those of Pt's alloys with Cr or Fe (CrPt₃, FePt, FePt₃ and Fe₃Pt) lay about as far below.", "r²SCAN can give a metal moments that are too large, or that the real one lacks, and can choose the wrong order."], "values": {"formation_energy_eV_per_atom": -0.691, "energy_above_hull_meV_per_atom": 5, "cohesive_energy_eV_per_atom": 6.12, "band_gap_eV": 0.0, "states_at_fermi_level_per_eV_per_atom": 0.25, "unenhanced_sommerfeld_coefficient_mJ_per_K2_per_mol_of_atoms": 0.6, "density_g_per_cm3": 11.74, "volume_Å3_per_atom": 13.77, "magnetic_order": "antiferromagnetic", "kind_of_order_is_decided_in_this_method": true, "net_moment_μB_per_formula_unit": 0.0, "formation_energy_with_spin_orbit_eV_per_atom": -0.69, "band_gap_with_spin_orbit_eV": 0.0, "states_at_fermi_level_with_spin_orbit_per_eV_per_atom": 0.27, "dimensions_of_bonding": 3, "is_polar": false, "nearest_neighbours_Å": {"Fe–Al": 2.61, "Ir–Al": 2.61, "Ti–Fe": 2.61, "Ti–Ir": 2.61, "Ta–Fe": 2.62}, "neighbours": {"Ti": "4 Ir at 2.61 Å, 4 Fe at 2.61 Å and 6 Al (2 at 2.97 and 4 at 3.04 Å)", "Ta": "4 Fe at 2.62 Å, 4 Ir at 2.62 Å and 6 Al (2 at 2.97 and 4 at 3.04 Å)", "Fe": "2 Ti at 2.61 Å, 4 Al (2 at 2.61 and 2 at 2.62 Å), 2 Ta at 2.62 Å and 6 Ir (1 at 2.95, 1 at 2.99 and 4 at 3.04 Å)", "Ir": "2 Ti at 2.61 Å, 4 Al (2 at 2.61 and 2 at 2.62 Å), 2 Ta at 2.62 Å and 6 Fe (1 at 2.95, 1 at 2.99 and 4 at 3.04 Å)", "Al1": "4 Ir at 2.61 Å, 4 Fe at 2.61 Å, 2 Ta at 2.97 Å and 4 Ti at 3.04 Å", "Al2": "4 Fe at 2.62 Å, 4 Ir at 2.62 Å, 2 Ti at 2.97 Å and 4 Ta at 3.04 Å"}, "lowest_mixture_of_other_formulas": [{"formula": "TiFeIrAl", "space_group": "F-43m", "share_of_atoms": 0.5, "formation_energy_eV_per_atom": -0.789, "structure_is_from": "Alexandria"}, {"formula": "TaIr3Al2", "space_group": "P4/mmm", "share_of_atoms": 0.225, "formation_energy_eV_per_atom": -0.958, "structure_is_from": "Alexandria"}, {"formula": "Fe2TaAl", "space_group": "Fm-3m", "share_of_atoms": 0.2, "formation_energy_eV_per_atom": -0.289, "structure_is_from": "the Materials Project"}, {"formula": "Ta3Ir", "space_group": "Pm-3n", "share_of_atoms": 0.05, "formation_energy_eV_per_atom": -0.542, "structure_is_by_analogy": true}, {"formula": "Fe", "share_of_atoms": 0.025}], "energy_above_that_mixture_meV_per_atom": 5}, "structure": {"cell": {"a": 4.306, "c": 5.944}, "sites": [["Ti", "1a", 0, 0, 0], ["Ta", "1c", 0.5, 0.5, 0.5], ["Fe", "2g", 0, 0.5, 0.2483], ["Ir", "2g", 0, 0.5, 0.7518], ["Al", "1b", 0.5, 0.5, 0], ["Al", "1d", 0, 0, 0.5]], "relaxed_in": "r²SCAN", "before_relaxation": {"source": "a calculated one from the Open Quantum Materials Database", "space_group": "P-4m2", "cell": {"a": 4.279, "c": 6.044}, "sites": [["Ti", "1a", 0, 0, 0], ["Ta", "1c", 0.5, 0.5, 0.5], ["Fe", "2g", 0, 0.5, 0.2476], ["Ir", "2g", 0, 0.5, 0.7536], ["Al", "1b", 0.5, 0.5, 0], ["Al", "1d", 0, 0, 0.5]]}}, "notes_on_the_results": {"notes": ["The formation energy is relative to ω-Ti (lower in r²SCAN than its usual form), bcc Ta, ferromagnetic bcc Fe, fcc Ir and fcc Al.", "Its electrons could fill whole bands, but these overlap the next by at least 0.87 eV."]}, "run_times": {"relaxation_and_ground_state": ["The learned potential PET-OMat, first guess at the structure, which DFT may not use (8 atoms): 8 s on 4 vCPUs (AMD EPYC).", "r²SCAN single point, 20 runs: from 10 s (8 atoms, 96 k-points, spin-polarised) to 41 s (16 atoms, 196 k-points, spin-polarised, light settings) on 4 vCPUs (AMD EPYC), summing to 8.0 min.", "r²SCAN single point, 15 runs (spin-polarised): from 10 s (16 atoms, 196 k-points, light settings) to 57 s (16 atoms, 392 k-points) on 16 vCPUs (AMD EPYC), summing to 7.4 min.", "r²SCAN relaxation, 10 runs (spin-polarised): from 18 s (8 atoms, 294 k-points, 7 steps) to 48 s (16 atoms, 392 k-points, 7 steps) on 16 vCPUs (AMD EPYC), summing to 4.8 min.", "r²SCAN single point, 3 runs (8 atoms, spin-polarised, light settings): from 58 s (392 k-points) to 60 s (384 k-points) on 4 vCPUs (AMD EPYC), summing to 3.0 min.", "r²SCAN single point with band energies (16 atoms, 432 k-points, bands at 185 k-points, spin-polarised): 90 s on 16 vCPUs (AMD EPYC).", "r²SCAN single point with density of states (16 atoms, 5×5×5 k-mesh, 10×10×10 k-mesh for the density of states, spin-polarised): 42 s on 16 vCPUs (AMD EPYC).", "r²SCAN+SOC single point with density of states (16 atoms, 5×5×5 k-mesh, 10×10×10 k-mesh for the density of states): 84 s on 16 vCPUs (AMD EPYC).", "Together these used 5.0 vCPU-hours."]}}